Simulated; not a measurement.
{"formula": "Y3MgRh3Zn2", "space_group": "Amm2", "property": "electron–phonon coupling and superconductivity", "method": {"name": "Harmonic phonons and their coupling to the electrons by linear response in r²SCAN, without spin–orbit coupling, and then the isotropic Eliashberg equations, with an assumed μ* of 0.13, the conventional value (arXiv:cond-mat/9604124), which we take at the phonons' root mean square energy", "program": "dft", "known_error": "In our tests on 39 superconductors it gave 0.3 to 5.5 times the measured transition temperature, and typically 1.3 times, on 20 its λ was typically 1.5 times the value inferred from experiment, and a few metals that hardly superconduct, or don't, got transitions of up to 12 K."}, "notes": ["The mesh of phonons stands for a supercell 12 Å wide. The electrons' smearing of 0.4 eV, with which the phonons were calculated, can hide a weak charge-density wave. For the sums over the Fermi surface, the phonons and their coupling were interpolated onto a much denser mesh.", "The anisotropic transition temperature is from equations that let the gap vary over the Fermi surface, and follow the density of states away from the Fermi level.", "A transition temperature of zero means that none was found down to 0.1 K."], "caution": "Some of these results are doubtful; see the notes after them.", "structure": {"cell": {"a": 3.934, "b": 12.387, "c": 7.131}, "sites": [["Y", "2a", 0, 0, 0], ["Y", "4d", 0, 0.2108, 0.3981], ["Mg", "2b", 0.5, 0, 0.3649], ["Rh", "2a", 0, 0, 0.6133], ["Rh", "4e", 0.5, 0.1663, 0.1024], ["Zn", "4e", 0.5, 0.1239, 0.72]], "relaxed_in": "r²SCAN", "starting_structure": "a calculated one from the Open Quantum Materials Database"}, "values": {"electron_phonon_coupling_lambda": 0.37, "lambda_by_the_element_that_moves": {"Y": 0.11, "Mg": 0.01, "Rh": 0.16, "Zn": 0.08}, "three_lowest_branches_share_of_lambda_percent": 28, "most_strongly_coupled_share_of_the_zone_that_gives_half_of_lambda_percent": 45, "superconducting_temperature_K": 0.0, "superconducting_temperature_at_other_mu_star_K": {"0.10": 0.29, "0.16": 0}, "superconducting_temperature_anisotropic_K": 0.1, "sommerfeld_coefficient_with_phonon_enhancement_mJ_per_K2_per_mol_of_formula_units": 13, "states_of_both_spins_at_fermi_level_per_eV_per_atom": 0.44, "plasma_energy_eV": 3.6, "root_mean_square_fermi_speed_1e6_m_per_s": 0.47, "coupling_weighted_logarithmic_mean_phonon_energy_meV": 12, "coupling_weighted_root_mean_square_phonon_energy_meV": 14, "lambda_times_mean_square_phonon_energy_meV2": 72, "phonon_energy_below_which_half_of_lambda_lies_meV": 12, "highest_phonon_energy_meV": 34}, "ground_state": {"method": "r²SCAN", "program": "dft", "energy_above_hull_meV_per_atom": 10, "magnetic_order": "none"}, "notes_on_the_results": {"notes": ["The density of states is averaged over much less than 0.1 eV, and a mean over that range differs from it.", "With an eighth of the points on the mesh for the Fermi surface, λ comes out within 1%. The full mesh's density of states is within 3% of the converged one. The phonons' own mesh wasn't refined. The phonons were calculated directly at none of the wavevectors that would double the primitive cell, so an instability there could be missed."]}, "run_times": {"this_property": ["r²SCAN single point, 2 runs (9 atoms): 10 s (48 k-points) and 40 s (540 k-points) on 4 vCPUs (Intel Xeon).", "r²SCAN relaxation (9 atoms, 224 k-points, 4 steps): 15 s on 16 vCPUs (Intel Xeon).", "r²SCAN DFPT electron–phonon coupling with its ground state, Boltzmann resistivity and Eliashberg equations (9 atoms, 243 k-points, 9-point q-mesh, 4,608-point fine k- and q-mesh): 37 min on 60 vCPUs (Intel Xeon).", "Together these used 37 vCPU-hours."]}}